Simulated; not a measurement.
{"formula": "MgSe", "space_group": "Fm-3m", "property": "orbital make-up of the electronic states", "method": {"name": "r²SCAN, with Löwdin's projections of the states", "program": "our DFT code", "known_error": "In our tests on 61 crystals, our DFT code and VASP agreed within 0.05 eV on a centre and 1 point on a share nine times in ten, but another choice of orbitals often changes a share by 10 to 60% of itself, and typically moves a centre by 0.1 eV, or by 0.3 for an early metal's d and 0.7 for a metal's p."}, "notes": ["Our DFT code projects the states on free atoms' orbitals, made orthogonal by Löwdin's method, and our own script averages over energy, so counts and shares are approximate.", "A shell's centre is the mean energy of the middle 80% of its filled states, over all its element's atoms, and its marks are the means around their 10% and 90% points. Its count includes its share of the bonds, so a formally empty shell has one too.", "Energies are from the valence-band top, and states are counted down to −17 eV. A shell may have gaps between its marks, so its centre is a mean and needn't be a level. Weight in a distant band can pull a mark far out, and the centre too.", "The shares of the highest filled and the lowest empty state are means over any states that are degenerate with them. Those within 0.3 eV can differ, since a flatter band nearby can outweigh that state.", "These states are calculated without spin–orbit coupling, which would split Se 4p.", "The remaining notes are on the crystal's structure and ground state.", "A real form can lie above another if it is made at high pressure or temperature. DFT can also misrank two forms, as r²SCAN puts rutile above anatase, and hcp Co above bcc.", "The gap in r²SCAN is typically 20 to 30% too narrow, by our tests."], "caution": "Some of these results are doubtful; see the notes after them.", "values": {"filled_shells": {"Se 4p": {"electrons_per_atom": 5.4, "centre_eV": -2.09, "lower_mark_eV": -4.1, "upper_mark_eV": -0.6}}, "shares_within_0.3_eV_of_the_valence_band_top_percent": {"Se 4p": 98, "the rest": 2}, "shares_within_0.3_eV_of_the_conduction_band_bottom_percent": {"Se 4p": 3, "the rest": 97}, "shares_of_the_highest_filled_state_percent": {"Se 4p": 98, "the rest": 2}, "shares_of_the_lowest_empty_state_percent": {"the rest": 100}}, "structure": {"cell": {"a": 5.473}, "sites": [["Mg", "4a", 0, 0, 0], ["Se", "4b", 0.5, 0.5, 0.5]], "relaxed_in": "r²SCAN", "starting_structure": "a measured one from the Crystallography Open Database"}, "ground_state": {"method": "r²SCAN", "program": "our DFT code", "energy_above_hull_meV_per_atom": 11, "magnetic_order": "none"}, "notes_on_the_results": {"notes": ["The rest of the states lies in shells that aren't named, such as most elements' outer s, or in no orbital, as between the atoms. At the conduction-band bottom it is so large that the named shells are a poor description. Most metals' empty p shells aren't projected on, so their neighbours' counts and shares take in part of that weight.", "The remaining notes are on the crystal's structure and ground state.", "The crystal lies 11 meV per atom above another structure of this formula, one from the Materials Project in space group P6_3mc."]}, "run_times": {"this_property": ["Our DFT code, r²SCAN single point with density of states (2 atoms, 8×8×8 k-mesh, 18×18×18 k-mesh for the density of states): 3 s on 4 vCPUs (AMD EPYC)."]}}